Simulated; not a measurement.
{"formula": "MnCo2Ga8", "space_group": "Cmmm", "property": "dilute substitutional solute", "of": {"solute": "Cu"}, "method": {"name": "r²SCAN supercell, relaxed in a fixed cell and corrected for its strain", "program": "dft", "known_error": "In pure non-magnetic metals, plain r²SCAN missed 22 measured heats of solution by 0.13 eV on average and up to 0.5, 32 changes of volume by 0.6 Å³ and up to 3.8, with transition metals' the worst, and 18 bindings with a vacancy by 0.07 eV and up to 0.2, and all three heats at saturation were 0.3 to 0.7 eV too high; no compound was checked; no magnet was checked in this functional."}, "notes": ["One atom of Cu took the place of one of Mn or Co or Ga in an antiferromagnetic supercell of 88 atoms that repeats every 10.6 Å, and the atoms were relaxed in the fixed cell. Each of six unlike sites was calculated.", "An element's sites are numbered in the order in which the structure lists them.", "The remaining notes are on the crystal's structure and ground state.", "r²SCAN puts the magnetic metals Cr, Fe and Co too low in energy beside many of their compounds, so one that has been made can seem unstable, most of all where that element is among its competing phases.", "r²SCAN can give a metal moments that are too large, or that the real one lacks, and can choose the wrong order."], "caution": "Some of these results are doubtful; see the notes after them.", "values": {"heat_of_solution_from_its_element_eV": null, "heat_of_solution_at_saturation_eV": null, "change_of_volume_Å3_per_solute_atom": null}, "structure": {"cell": {"a": 8.168, "b": 10.494, "c": 4.155}, "sites": [["Mn", "2a", 0, 0, 0], ["Co", "4i", 0, 0.2449, 0], ["Ga", "4j", 0, 0.132, 0.5], ["Ga", "4j", 0, 0.3815, 0.5], ["Ga", "8p", 0.236, 0.3756, 0]], "relaxed_in": "r²SCAN", "starting_structure": "a calculated one from the Alexandria database"}, "ground_state": {"method": "r²SCAN", "program": "dft", "energy_above_hull_meV_per_atom": 38, "magnetic_order": "antiferromagnetic", "kind_of_order_is_decided_in_this_method": false}, "notes_on_the_results": {"notes": ["With the Cu on Co, a check fails. It changes the moments of atoms over 5.1 Å away by up to 0.4 μB, so the supercell has left the crystal's magnetic state. So the numbers below are only as calculated, and none counts as a value.", "Its heat of solution on Mn is 0.18 eV, counted from fcc Cu (space group Fm-3m). By these energies the host lies above a mixture of other phases, and so can't grow in equilibrium. The conditions that those would set stand in for its growth, with a chemical potential, counted from the element at 0 K, of −0.40 eV for Mn. The heat would be 0.28 eV on Co, 0.48 eV on Ga1, 0.50 eV on Ga2, 0.51 eV on Ga3 and 0.54 eV on Ga3. At saturation the heat on Mn is 0.40 eV, with chemical potentials, counted from the elements at 0 K, of −0.21 eV for Cu and −0.40 eV for Mn, in equilibrium with solid CoGa₃ from the Materials Project, solid MnGa from the Materials Project, solid MnGa₄ from the Materials Project and solid CoCuGa₃ from our own calculations. That heat depends on how stable solid CoCuGa₃ really is, for which only a predicted structure was used. The higher the heat at saturation, the less dissolves. The host lies 38 meV per atom above its competing phases of other formulas, and is taken as level with them for the chemical potentials, which is a convention: setting them by the host and some of those phases could move a heat by many times that much.", "With the Cu on Mn, relaxing moves the nearest atoms: 8 Ga by under 0.01 Å; 2 Co by 0.01 Å inwards. The Cu stays on the site, and as nearest neighbours has 8 Ga at 2.49 to 2.53 Å and 2 Co at 2.56 Å. By the cell's stress and the host's bulk modulus, each atom of Cu would shrink the crystal by 3.5 Å³, or 21% of a mean atom's volume. The Cu itself has next to no moment. The cell has a net moment of 3.85 μB.", "On Ga1 the Cu would change the volume by −2.1 Å³, and has 2 Mn at 2.47 Å, 2 Co at 2.51 Å and 6 Ga at 2.54 to 2.84 Å. On Ga2 it would change the volume by −2.5 Å³, and has 6 Ga at 2.44 to 2.65 Å and 2 Co at 2.60 Å. On Ga3 it would change the volume by −2.3 Å³, and has 6 Ga at 2.48 to 2.80 Å, 2 Co at 2.50 to 2.56 Å and 1 Mn at 2.52 Å.", "No site between the atoms was calculated. Each cell was relaxed again after the Cu had been pushed 0.3 Å off its place, so that no symmetry could hold it. That gained no more than 0.02 eV. A lower form may still have been missed. Zero-point motion and the entropy of vibrations are left out.", "The remaining notes are on the crystal's structure and ground state.", "The magnetic order is undecided, since the lowest states are too close to rank with confidence.", "In its magnetic order, a distortion shifts atoms by up to 0.02 Å, which is averaged out in the structure that is given."]}, "run_times": {"this_property": ["Choice of a supercell: 2 s on 16 vCPUs (Intel Xeon).", "r²SCAN single point, 21 runs (spin-polarised): from 39 s (22 atoms, 480 k-points) to 22 min (88 atoms, 120 k-points) on 16 vCPUs, summing to 97 min.", "r²SCAN relaxation in a fixed cell, 18 runs (88 atoms, 12 k-points, spin-polarised): from 74 s to 4.5 min (both of those: 4 steps) on 16 vCPUs, summing to 50 min.", "Together these used 39 vCPU-hours.", "Its runs, timed or not, include those on the perfect crystal, but not any shared ones behind its elements' energies and its competing phases."]}}